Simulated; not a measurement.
{"formula": "Ba2PdPuO6", "space_group": "R-3", "property": "magnetic ground state among collinear orders", "method": {"name": "r²SCAN+U (U = 1 eV on Pu)", "program": "dft", "known_error": "Our tests don't give its error for the magnetic order of a compound of Np or Pu, and it can choose the wrong order, or give one to a crystal that really has none."}, "notes": ["The moments are spins alone, and a site's is that within a sphere whose radius is about 0.4 of its atom's shortest bond.", "The values with spin–orbit coupling rest on a further run, with no atom moved and the spins started along c. All the others leave it out. A small change in an actinide's spin doesn't show that the coupling matters little.", "The moments on plutonium are the spins alone, without the orbital moment, which opposes the spin and is usually as large or larger. The real moments on plutonium, and their order, may be quite different, or they may vanish.", "With spin–orbit coupling a gap in r²SCAN+U is usually too narrow, so it needn't be nearer the real one than the gap without."], "caution": "Some of these results are doubtful; see the notes after them.", "structure": {"cell": {"a": 5.943, "c": 14.493}, "sites": [["Ba", "6c", 0, 0, 0.2494], ["Pd", "3a", 0, 0, 0], ["Pu", "3b", 0, 0, 0.5], ["O", "18f", 0.015, 0.4814, 0.7479]], "relaxed_in": "r²SCAN+U (U = 1 eV on Pu)", "starting_structure": "a calculated one from the Open Quantum Materials Database"}, "values": {"magnetic_order": "ferromagnetic", "kind_of_order_is_decided_in_this_method": false, "net_moment_μB_per_formula_unit": 4.0, "magnetisation_T": 0.32, "site_moments_μB": {"Pd": 0.11, "Pu": 3.42}, "with_spin_orbit": {"sizes_of_spin_moments_μB": {"Pu": 3.23}, "net_spin_moment_μB_per_formula_unit": 3.82}, "without_it_on_the_same_k_points": {"sizes_of_spin_moments_μB": {"Pu": 3.42}, "net_spin_moment_μB_per_formula_unit": 4.0}, "list_of_orders": [{"order": "parallel spins", "energy_meV_per_magnetic_atom": 0}, {"order": "spins opposed in 2/3 of the Pu–Pu pairs at 5.93 Å and 2/3 at 5.94 Å", "energy_meV_per_magnetic_atom": 1.3}, {"order": "spins opposed in 1/3 of the Pu–Pu pairs at 5.93 Å and 1/3 at 5.94 Å", "energy_meV_per_magnetic_atom": 2.8}, {"order": "spins opposed in 1/3 of the Pu–Pu pairs at 5.93 Å and 2/3 at 5.94 Å", "energy_meV_per_magnetic_atom": 6.8}, {"order": "spins opposed in all of the Pu–Pu pairs at 5.93 Å and none at 5.94 Å", "energy_meV_per_magnetic_atom": 8.9}]}, "ground_state": {"method": "r²SCAN+U", "program": "dft", "energy_above_hull_meV_per_atom": 9}, "notes_on_the_results": {"notes": ["By their coarse meshes of k-points, the list's energies can be several meV off.", "The crystal's relaxation began in space group Fm-3m with 10 atoms in the primitive cell, and didn't keep that symmetry.", "The magnetic order is undecided, since the lowest states are too close to rank with confidence. One of them has opposed spins and no net moment, and the values are for another.", "This is the lowest state found from five collinear starts. The list's distances and energies, per Pu, are from rougher runs with fewer k-points, on the structure relaxed from parallel spins. With the full k-points, and relaxed only where that promised a gain, the best other state lies 0.9 meV per Pu higher. The gap depends on the order: in r²SCAN+U and on the same k-points, another state, with opposed spins and no net moment, has a gap that is 0.09 eV wider. In the rougher runs, an opposed order at +2.8 meV per Pu has a gap in r²SCAN+U that is 0.19 eV wider than parallel spins'.", "The electrons with a U may settle in several states, and this is the lowest that a search found in this cell. The orbitals with a U have less symmetry than the starting structure, and the atoms were free to follow. An order of f orbitals can distort a crystal far more here than it really does."]}}